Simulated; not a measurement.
{"formula": "HfTi7N8", "space_group": "Fm-3m", "property": "Raman spectrum", "method": {"name": "harmonic modes at Γ, from force constants by perturbation theory in r²SCAN", "program": "The DFT code, with our own scripts for the modes and their symmetries", "known_error": "In our tests on 8 metals, half of 23 measured Raman lines were met within 2.1%, but three were 13 to 15% off."}, "notes": ["Only a few kinds of bond are examined in naming a mode's motion, so it may also stretch others.", "The lines' areas aren't calculated.", "The k-points can move a metal's low modes far: in our tests a denser mesh raised one by half in one metal, and made a large imaginary one real in another.", "The values leave out spin–orbit coupling."], "caution": "Some of these results are doubtful; see the notes after them.", "values": {"lines_allowed_by_symmetry": 4, "strongest_line_cm-1": null, "strongest_line_percent_of_area": null, "strongest_line_efficiency_1e-9_per_cm_per_sr": null, "total_efficiency_1e-9_per_cm_per_sr": null, "lines": [{"frequency_cm-1": 509, "symmetry": "T2g", "kinetic_energy_and_motion": "N 100%; stretches Ti–N"}, {"frequency_cm-1": 567, "symmetry": "T2g", "kinetic_energy_and_motion": "N 100%; stretches Ti–N"}, {"frequency_cm-1": 609, "symmetry": "Eg", "kinetic_energy_and_motion": "N 100%; stretches Hf–N and Ti–N"}, {"frequency_cm-1": 668, "symmetry": "A1g", "kinetic_energy_and_motion": "N 100%; stretches Hf–N and Ti–N"}], "optical_modes_by_where_symmetry_allows_them": {"Raman": "A1g + Eg + 2T2g", "infrared": "7T1u", "neither Raman nor infrared": "A2u + Eu + T1g + 3T2u"}}, "structure": {"cell": {"a": 8.554}, "sites": [["Hf", "4a", 0, 0, 0], ["Ti", "4b", 0.5, 0.5, 0.5], ["Ti", "24d", 0, 0.25, 0.25], ["N", "8c", 0.25, 0.25, 0.25], ["N", "24e", 0.254, 0, 0]], "relaxed_in": "r²SCAN", "starting_structure": "an ordered model of a disordered alloy, made by putting other elements into a structure from the Materials Project or the Crystallography Open Database and relaxing it with the learned potential PET-OMat"}, "ground_state": {"method": "r²SCAN", "program": "dft", "energy_above_hull_meV_per_atom": 19, "magnetic_order": "none"}, "notes_on_the_results": {"notes": ["In r²SCAN the crystal has no gap, so any laser would be in resonance.", "A separate calculation of its harmonic spectrum, by frozen waves, found no imaginary mode at its own wavevectors."]}, "run_times": {"this_property": ["r²SCAN DFPT Γ-point phonons with their ground state (16 atoms, 8×8×8 k-mesh): 15 min on 16 vCPUs (AMD EPYC)."]}}